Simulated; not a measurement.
{"formula": "BaTiO3", "space_group": "Amm2", "property": "Seebeck coefficient against doping and temperature", "of": {"carriers": "holes"}, "method": {"name": "Boltzmann equation at a constant relaxation time, on HSE06's bands with spin–orbit coupling, as our own script fitted them to its levels and r²SCAN's", "program": "The DFT code and BoltzTraP2 26.3.1"}, "notes": ["BoltzTraP2 interpolated the bands from 376 k-points that symmetry leaves distinct, and misses further points near the edges by about 1 meV.", "Each mass is that of one parabolic band with as many holes and the same conductivity or Seebeck coefficient.", "The values without an axis are for grains of all orientations side by side.", "While one sign of carrier conducts, the coefficient depends on how the relaxation time changes with energy, and not on its length. The second set of values has scattering in proportion to the density of states, which in doped crystals missed measurements by more, nearly always falling short, and sometimes had the wrong sign.", "Doping only moves the Fermi level in the static crystal's bands, which is crude at 10²¹ per cm³. Phonon drag and polarons are left out, and whether the crystal can be so doped or so heated isn't calculated.", "The remaining notes are on the crystal's structure and ground state.", "The gap in r²SCAN is typically 20 to 30% too narrow, by our tests."], "caution": "Some of these results are doubtful; see the notes after them.", "values": {"net_doping_per_cm3": [1e+18, 1e+19, 1e+20, 1e+21], "seebeck_coefficient_microvolt_per_K": {"300 K": [700, 502, 307, 126], "600 K": [779, 580, 383, 190], "900 K": [825, 627, 429, 234]}, "seebeck_coefficient_with_scattering_by_density_of_states_microvolt_per_K": {"300 K": [622, 425, 242, 109], "600 K": [739, 541, 345, 162], "900 K": [786, 587, 390, 196]}, "seebeck_coefficient_by_axis_microvolt_per_K": {"a": {"300 K": [696, 498, 304, 124], "600 K": [772, 574, 376, 182], "900 K": [814, 616, 418, 222]}, "b": {"300 K": [704, 506, 311, 128], "600 K": [785, 587, 389, 197], "900 K": [835, 637, 439, 245]}, "c": {"300 K": [706, 508, 312, 128], "600 K": [785, 587, 389, 197], "900 K": [836, 638, 440, 246]}}, "conductivity_over_relaxation_time_1e18_per_ohm_m_s": {"300 K": [0.016, 0.16, 1.6, 15], "600 K": [0.015, 0.15, 1.5, 15], "900 K": [0.014, 0.14, 1.4, 14]}, "conductivity_over_relaxation_time_by_axis_1e18_per_ohm_m_s": {"a": {"300 K": [0.025, 0.25, 2.5, 24], "600 K": [0.023, 0.23, 2.3, 22], "900 K": [0.021, 0.21, 2.1, 20]}, "b": {"300 K": [0.011, 0.11, 1.1, 11], "600 K": [0.011, 0.11, 1.1, 11], "900 K": [0.011, 0.11, 1.1, 11]}, "c": {"300 K": [0.012, 0.12, 1.2, 12], "600 K": [0.012, 0.12, 1.2, 12], "900 K": [0.012, 0.12, 1.2, 11]}}, "fermi_level_below_the_valence_band_top_eV": {"300 K": [-0.14, -0.08, -0.01, 0.07], "600 K": [-0.34, -0.22, -0.09, 0.04], "900 K": [-0.55, -0.37, -0.19, 0.0]}, "conductivity_mass_in_electron_masses": {"300 K": [1.7, 1.7, 1.8, 1.8], "600 K": [1.9, 1.9, 1.9, 1.9], "900 K": [1.9, 1.9, 1.9, 2.0]}, "seebeck_mass_in_electron_masses": {"300 K": [5.0, 5.0, 5.0, 4.8], "600 K": [4.6, 4.6, 4.5, 4.4], "900 K": [4.3, 4.4, 4.3, 4.3]}, "highest_power_factor_over_relaxation_time_1e10_W_per_m_K2_s": {"300 K": 25, "600 K": 53, "900 K": 78}, "doping_at_that_power_factor_per_cm3": {"300 K": 7e+20, "600 K": 1e+21, "900 K": 1e+21}, "seebeck_coefficient_at_that_power_factor_microvolt_per_K": {"300 K": 154, "600 K": 190, "900 K": 234}, "gap_of_these_bands_eV": 3.74}, "structure": {"cell": {"a": 3.963, "b": 5.716, "c": 5.749}, "sites": [["Ba", "2a", 0, 0, 0], ["Ti", "2b", 0.5, 0, 0.4844], ["O", "2a", 0, 0, 0.5181], ["O", "4e", 0.5, 0.243, 0.2713]], "relaxed_in": "r²SCAN", "starting_structure": "a measured one from the Crystallography Open Database"}, "ground_state": {"method": "r²SCAN", "program": "dft", "energy_above_hull_meV_per_atom": 0, "magnetic_order": "none"}, "notes_on_the_results": {"notes": ["The bands are r²SCAN's, corrected by a fit to HSE06's own levels at 75 k-points. Near the edges the fit misses a point that is left out of it by about 2 meV, on average.", "The bands have a gap of 3.74 eV, against a gap of 2.66 eV in r²SCAN with spin–orbit coupling.", "Within 0.3 eV of their top, the valence bands have maxima at the zone-boundary point k = (0.5, 0, 1) (one valley), at the zone-boundary point k = (0.5, 0, 1) (one valley, 0.03 eV lower) and at the zone-boundary point k = (0.5, 0, 1) (one valley, 0.22 eV lower). Here k is in the reciprocal axes of the conventional cell. Valleys with a barrier of under 15 meV between them count as one.", "The highest power factor is sought among the dopings of 10¹⁷ to 10²¹ per cm³ that give the coefficient the carriers' own sign, and leave the Fermi level within 0.5 eV of the gap. At 600 and 900 K it is still rising at one of those limits."], "on_the_method": {"known_error": "In our only tests with gaps over 1 eV in r²SCAN, on three oxides and TiCoSb, whose gaps reach 2.2 eV, it fell short of all 14 measured coefficients, typically by a third."}}, "run_times": {"this_property": ["r²SCAN+SOC single point with band energies, 2 runs (5 atoms, 128 k-points): 8 s (bands at 111 k-points) and 16 s (bands at 267 k-points) on 16 vCPUs (AMD EPYC).", "r²SCAN+SOC single point with band energies, 3 runs (5 atoms, 128 k-points): from 12 s (bands at 17 k-points) to 13 s (bands at 27 k-points) on 4 vCPUs (AMD EPYC), summing to 38 s.", "Gaussian-process model of a hybrid's correction to the bands, 3 runs: 2 to 3 s each on 4 vCPUs (AMD EPYC), summing to 7 s.", "HSE06+SOC single point with band energies, 2 runs (5 atoms, 5×5×5 k-mesh, light settings): 45 s (bands at 20 k-points) and 60 s (bands at 28 k-points) on 16 vCPUs (AMD EPYC).", "BoltzTraP2, band interpolation and Boltzmann transport (5 atoms, 14 bands, 376 irreducible k-points): 14 s on 4 vCPUs (AMD EPYC).", "BoltzTraP2, band interpolation and search for valleys (5 atoms, 14 bands, 376 irreducible k-points): 9 s on 4 vCPUs (AMD EPYC).", "Together these used 39 vCPU-minutes."]}}